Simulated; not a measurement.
{"formula": "CaZnSi2O6", "space_group": "C2/c", "property": "point defect", "of": {"defect": "Zn on Ca's site"}, "method": {"name": "HSE06 supercell at one k-point, with the atoms held where r²SCAN left them after a search in PBEsol, and corrected for its size", "program": "VASP 6.6.1, with our DFT code for the band gap and the permittivities, and pydefect 0.10.1 for the correction", "known_error": "This sort of defect wasn't checked systematically, but donors' levels deeper than 0.1 eV were 0.3 eV from measured ones on average, and anion vacancies' 0.5 eV."}, "notes": ["Charges from +2 to −2 were calculated, in a supercell of 80 atoms whose images lie 9.8 Å apart. There, at one mean-value k-point, away from Γ, VASP relaxed 16 defect structures with PBEsol, and then, with r²SCAN, the best at each charge that the defect held. A relaxation stops, often at its first step in the second functional, once it is predicted to gain under 4 meV more in the first or 8 meV in the second, and that gain is counted. One that runs out of steps may have up to 50 meV left. The size correction (after Kumagai and Oba) uses a static permittivity of 8.1 to 10.8 by axis.", "An electron that might trap itself beside it wasn't sought.", "The remaining notes are on the crystal's structure and ground state.", "The gap in r²SCAN is typically 20 to 30% too narrow, by our tests."], "caution": "Some of these results are doubtful; see the notes after them.", "values": {"stable_charges": null, "transition_levels": null}, "structure": {"cell": {"a": 9.815, "b": 8.95, "c": 5.256, "beta": 105.93}, "sites": [["Ca", "4e", 0, 0.2009, 0.25], ["Zn", "4e", 0, 0.5943, 0.25], ["Si", "8f", 0.2136, 0.0927, 0.7699], ["O", "8f", 0.1164, 0.4111, 0.1439], ["O", "8f", 0.1396, 0.2492, 0.6775], ["O", "8f", 0.1499, 0.0186, 0.005]], "relaxed_in": "r²SCAN", "starting_structure": "a measured one from the Crystallography Open Database"}, "ground_state": {"method": "r²SCAN", "program": "our DFT code", "energy_above_hull_meV_per_atom": 10, "magnetic_order": "none"}, "notes_on_the_results": {"notes": ["VASP then ran HSE06 on four of the defect's structures and on the perfect cell, with the atoms held. Those are the states that were stable in r²SCAN or might become so, and the hybrid hasn't tested any other charge. The valence-band top is the perfect cell's highest level, moved by r²SCAN's step from its k-point to the true top, and the gap of 6.2 eV is HSE06's by our DFT code.", "Its levels in HSE06 aren't settled, since the study in r²SCAN, with self-interaction taken out, traps a hole on it, and the hybrid binds it less than that study does, and by under 0.6 eV if at all, on a structure from that study.", "Counting from the valence-band top, the study from r²SCAN's energies, in the same gap, has (+1/0) at 0.65 eV; (0/−1) at 5.63 eV; (−1/−2) at 5.80 eV. That study's energy at a charge of +1 isn't plain r²SCAN's, whose self-interaction tends to spread a carrier. The trapped hole's energy is taken from its orbital, as calculated in the same structure without that carrier. Not all of that study's levels are settled.", "These further numbers aren't settled. By HSE06's own states, at +1, 0, −1 and −2, (+1/0) lies 0.06 eV above the valence-band top, (0/−1) lies 0.42 eV below the conduction-band bottom and (−1/−2) lies 0.33 eV below the conduction-band bottom."]}, "run_times": {"this_property": ["Our DFT code, r²SCAN single point (20 atoms, 45 k-points): 12 s on 4 vCPUs (AMD EPYC).", "Our DFT code, HSE06 single point with band energies (20 atoms, 30 k-points, bands at 2 k-points): 49 s on 16 vCPUs (AMD EPYC).", "Our DFT code, r²SCAN single point with band energies (20 atoms, 90 k-points, bands at 4 k-points): 29 s on 4 vCPUs (AMD EPYC).", "Our DFT code, r²SCAN DFPT Γ-point phonons, permittivity and Born charges with their ground state (20 atoms, 45 k-points, further k-points of its own for the field's response): 28 s on 16 vCPUs (AMD EPYC).", "pydefect, finite-size charge corrections, 26 runs: 2 to 5 s each on 4 vCPUs (AMD EPYC), summing to 76 s.", "Its runs, timed or not, include those on the perfect crystal, and the semilocal search for the defect's structures."]}}